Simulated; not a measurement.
{"formula": "Ni7Rh", "space_group": "Fm-3m", "property": "magnetic ground state among collinear orders", "method": {"name": "r²SCAN", "program": "dft", "known_error": "On metals of V to Ni other than oxides and halides in our tests, it told rightly whether a magnet has a net moment or is an antiferromagnet in 82 of 96, made strong magnets' net moments 14% too large on average, and gave moments to 13 of 22 that have no magnetic order. Its competing phases and elements may have used one too. Put on one zero, their energies agreed within 0.13 meV per atom in nine of ten, but about one magnetic run in fifty ended in another state."}, "notes": ["The moments are spins alone, and a site's is that within a sphere whose radius is about 0.4 of its atom's shortest bond.", "A label such as Ni1 counts that element's sites, in the structure's order.", "Moments that are too large can reverse the polarisation's sign, as they do in iron.", "In our tests r²SCAN made most magnetic metals' net moments too large, a few by over half. A weak moment can be several times too large, and even a large one may not be real."], "caution": "Some of these results are doubtful; see the notes after them.", "structure": {"cell": {"a": 7.075}, "sites": [["Ni", "4a", 0, 0, 0], ["Ni", "24d", 0, 0.25, 0.25], ["Rh", "4b", 0.5, 0.5, 0.5]], "relaxed_in": "r²SCAN", "starting_structure": "a calculated one from the Alexandria database"}, "values": {"magnetic_order": "ferromagnetic", "kind_of_order_is_decided_in_this_method": true, "net_moment_μB_per_formula_unit": 6.2, "magnetisation_T": 0.82, "site_moments_μB": {"Ni1": 0.91, "Ni2": 0.85, "Rh": 0.7}, "spin_polarisation_at_fermi_level_percent": -74, "list_of_orders": [{"order": "parallel spins", "energy_meV_per_magnetic_atom": 0}, {"order": "spins opposed in 1/4 of the Ni1–Ni2 pairs at 2.50 Å (0.2 μB on Rh)", "energy_meV_per_magnetic_atom": 62}, {"order": "spins opposed in 1/3 of the Ni1–Ni2 pairs at 2.50 Å (0.4 to 0.9 μB on Ni and 0.2 μB on Rh)", "energy_meV_per_magnetic_atom": 90}, {"order": "no moments", "energy_meV_per_magnetic_atom": 111}]}, "ground_state": {"method": "r²SCAN", "program": "dft", "energy_above_hull_meV_per_atom": 14}, "notes_on_the_results": {"notes": ["By their coarse meshes of k-points, the list's energies can be several meV off.", "The polarisation is averaged over about 0.1 eV, and is negative since it favours the minority spin.", "This is the lowest state found from 11 collinear starts. The list's distances and energies, per Ni or Rh atom, are from rougher runs with fewer k-points, on the structure relaxed from parallel spins. With the two compared states relaxed and with the full k-points, the best other state lies 58 meV per Ni or Rh atom higher."]}}